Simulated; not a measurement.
{"formula": "RbGaPaCl6", "space_group": "P-31c", "property": "magnetic ground state among collinear orders", "method": {"name": "r²SCAN+rVV10", "program": "dft", "known_error": "On compounds of Ce, Yb and the actinides in our tests, it told rightly whether a magnet has a net moment or is an antiferromagnet in 29 of 41, and gave moments to 30 of 43 that have no magnetic order. Its competing phases and elements may have used any of our builds. Put on one zero, their energies agreed within 0.13 meV per atom in nine of ten, but about one magnetic run in fifty ended in another state."}, "notes": ["The moments are spins alone, and a site's is that within a sphere whose radius is about 0.4 of its atom's shortest bond.", "The values with spin–orbit coupling rest on a further run, with no atom moved and the spins started along c. All the others leave it out.", "Few compounds of Pa have been made, so a missing competing phase is likelier than usual.", "A partly filled 5f shell has several states in r²SCAN, and a calculation can end in one that is up to 0.1 eV per atom above the lowest, with another gap and another ranking of the magnetic orders.", "The moments on protactinium are the spins alone, without the orbital moment, which opposes the spin and is usually as large or larger. The real moments on protactinium, and their order, may be quite different, or they may vanish.", "r²SCAN puts the filled 5f levels of protactinium too high and the empty ones too low, so the real gap may be much wider than r²SCAN's, as it was by 1.5 to 2 eV in our tests of three dioxides.", "With spin–orbit coupling a gap in r²SCAN+rVV10 is usually too narrow, so it needn't be nearer the real one than the gap without."], "caution": "Some of these results are doubtful; see the notes after them.", "values": {"magnetic_order": "ferromagnetic", "kind_of_order_is_decided_in_this_method": false, "net_moment_μB_per_formula_unit": 1.0, "magnetisation_T": 0.04, "site_moments_μB": {"Pa": 0.93}, "with_spin_orbit": {"sizes_of_spin_moments_μB": {"Pa": 0.86}, "net_spin_moment_μB_per_formula_unit": 0.93}, "without_it_on_the_same_k_points": {"sizes_of_spin_moments_μB": {"Pa": 0.93}, "net_spin_moment_μB_per_formula_unit": 1.0}, "list_of_orders": [{"order": "spins opposed in 1/3 of the Pa–Pa pairs at 7.17 Å", "energy_meV_per_magnetic_atom": -0.1}, {"order": "spins opposed in all of the Pa–Pa pairs at 7.17 Å", "energy_meV_per_magnetic_atom": -0.1}, {"order": "spins opposed in half of the Pa–Pa pairs at 7.17 Å", "energy_meV_per_magnetic_atom": 0.0}, {"order": "spins opposed in 2/3 of the Pa–Pa pairs at 7.17 Å", "energy_meV_per_magnetic_atom": 0.0}, {"order": "parallel spins", "energy_meV_per_magnetic_atom": 0}]}, "structure": {"cell": {"a": 7.774, "c": 11.186}, "sites": [["Rb", "2c", "1/3", "2/3", 0.25], ["Ga", "2b", 0, 0, 0], ["Pa", "2d", "2/3", "1/3", 0.25], ["Cl", "12i", 0.0595, 0.3772, 0.6165]], "relaxed_in": "r²SCAN+rVV10", "starting_structure": "a calculated one from the Alexandria database"}, "ground_state": {"method": "r²SCAN+rVV10", "program": "dft", "energy_above_hull_meV_per_atom": 93}, "notes_on_the_results": {"notes": ["By their coarse meshes of k-points, the list's energies can be several meV off.", "The magnetic order is undecided, since the lowest states are too close to rank with confidence. One of them has opposed spins and no net moment, and the values are for another. The spins lie 7.2 Å or more apart and hardly couple, so they would be paramagnetic at all but the lowest temperatures.", "No state is clearly lower than this one, of those found from six collinear starts. The list's distances and energies, per Pa, are from rougher runs with fewer k-points, on the structure relaxed from parallel spins. With the two compared states relaxed and with the full k-points, the lowest of them lies 0.1 meV per Pa below this state, which is too little to count. In the rougher runs, an opposed order at −0.1 meV per Pa has a gap in r²SCAN+rVV10 that is 0.05 eV wider than parallel spins'. The list leaves out the state without moments, which lies at +604."]}}